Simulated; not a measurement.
{"formula": "NiGaF6", "space_group": "R-3", "property": "dielectric response", "method": {"name": "r²SCAN+U (U = 2.4 eV on Ni) finite displacements for the vibrations and the Born charges, by forces and Berry phases, and PBEsol+U (U = 6.2 eV on Ni) perturbation theory for the electronic permittivity, at 0 K, in its magnetic order", "program": "dft", "known_error": "In our tests on magnetic insulators, nearly all with a U, PBEsol's electronic permittivity on its own structures was typically 17% above the measured one (17 crystals, whose mean errors ran from 5 to 40%), and in CrN, where it stood in as it does here, both permittivities were about 35% above those of one measured film."}, "notes": ["The indices and the reflectance, at normal incidence, hold well below the gap and above the vibrations, and the polarisability is by Clausius and Mossotti's relation. A single permittivity is a mean over directions, and the single index and the reflectance follow from the mean electronic permittivity. The principal indices are listed lowest first, and the birefringence is their spread.", "Tensors have x along a and y in the plane of a and b, and a Born tensor is that of the atom at its site's listed position, with a row for each direction of the field.", "The listed frequencies are harmonic, at Γ and transverse, with each degenerate set given once. Stability away from Γ wasn't calculated.", "The remaining notes are on the crystal's structure and ground state.", "In our tests on five chlorides and bromides, the gap in r²SCAN with a U was up to 1.5 eV too narrow. We have tested no fluoride, whose gap may be several eV too narrow.", "r²SCAN+U can choose the wrong magnetic order, or give one to a crystal that really has none."], "values": {"static_permittivity": 7.85, "electronic_permittivity": 3.22, "ionic_permittivity": 4.63, "refractive_index": 1.79, "principal_refractive_indices": [1.774, 1.774, 1.834], "birefringence": 0.059, "reflectance_below_the_gap": 0.081, "electronic_polarisability_Å3_per_formula_unit": 9.24, "static_permittivity_tensor": [[7.31, 0, 0], [0, 7.31, 0], [0, 0, 8.94]], "electronic_permittivity_tensor": [[3.15, 0, 0], [0, 3.15, 0], [0, 0, 3.36]], "born_charges_e": [{"site": "Ni", "mean": 3.28, "tensor": [[3.2, 0.31, 0], [-0.31, 3.2, 0], [0, 0, 3.42]]}, {"site": "Ga", "mean": 3.72, "tensor": [[3.62, -0.73, 0], [0.73, 3.62, 0], [0, 0, 3.94]]}, {"site": "F", "mean": -1.17, "tensor": [[-1.3, -0.35, 0.56], [-0.48, -0.98, 0.39], [0.62, 0.39, -1.23]]}], "infrared_active_frequencies_cm-1": [179, 217, 236, 238, 384, 385, 522, 542], "permittivity_that_each_adds": [0.77, 1.38, 0.92, 0.02, 0.0, 0.43, 0.47, 0.65], "other_optical_frequencies_cm-1": [154, 247, 299, 329, 371, 637], "highest_polar_longitudinal_frequency_cm-1": 640}, "structure": {"cell": {"a": 4.913, "c": 13.057}, "sites": [["Ni", "3a", 0, 0, 0], ["Ga", "3b", 0, 0, 0.5], ["F", "18f", -0.0007, 0.3722, 0.7502]], "relaxed_in": "r²SCAN+U (U = 2.4 eV on Ni)", "starting_structure": "a calculated one, made by putting other elements into a structure from the Materials Project or the Crystallography Open Database and relaxing it with the learned potential PET-OMat"}, "ground_state": {"method": "r²SCAN+U", "program": "dft", "energy_above_hull_meV_per_atom": 31, "magnetic_order": "antiferromagnetic"}, "notes_on_the_results": {"notes": ["Perturbation theory here doesn't take r²SCAN with spin, so the electronic permittivity is PBEsol+U's, on the same structure. HSE06 gave no electronic permittivity. In HSE06 this magnet came out with no gap, or almost none. Its states weren't searched in that functional, so that needn't be the lowest. So PBEsol stood in for HSE06, with a U of 6.2 eV on Ni. In our tests PBEsol+U's value was 8 to 34% above HSE06's in seven magnets, and 81% in one with a narrow gap, so it doesn't compare well with another crystal's in HSE06.", "Of the 4.63 that the ions add to the mean permittivity, 1.38 comes from the vibration at 217 cm⁻¹ (kinetic energy 64% F and 28% Ga), 0.92 from that at 236 cm⁻¹ (39% F, 36% Ga and 25% Ni) and 0.77 from that at 179 cm⁻¹ (92% F). The polar vibrations' mean frequency, weighted by what each adds and taken over inverse squares, is 245 cm⁻¹.", "The lowest optical vibration's kinetic energy is 100% F, and the highest one's 100% F.", "The structure's symmetry forbids piezoelectricity.", "For comparison, the crystal was relaxed again and calculated wholly in PBEsol, with a U of 6.2 eV on Ni. Its volume there is 1.8% larger. Its gap on the k-mesh is then 1.85 eV. That gives a mean electronic permittivity of 3.22 and a static one of 8.05, with the lowest vibration at 140 cm⁻¹. That relaxation, and any run in PBEsol with phonons or Berry phases, count in this record's times, but not in its values."]}, "run_times": {"this_property": ["r²SCAN+U finite-difference Γ-point phonons with their ground state (16 atoms, 98 k-points, spin-polarised): 3.9 min on 16 vCPUs (Intel Xeon).", "r²SCAN+U single point with Berry-phase polarisation, 9 runs (16 atoms, 6×6×6 k-mesh, spin-polarised): 8 to 62 s each on 16 vCPUs (Intel Xeon), summing to 6.8 min.", "HSE06 single point (16 atoms, 32 k-points, spin-polarised): 2.5 min on 16 vCPUs (Intel Xeon).", "PBEsol+U single point, 6 runs (16 atoms, spin-polarised): from 5 s (32 k-points, light settings) to 8 s (50 k-points) on 4 vCPUs, summing to 37 s.", "PBEsol+U single point, 2 runs (16 atoms, 256 k-points, spin-polarised): 9 to 14 s each on 16 vCPUs.", "PBEsol+U search for the lowest filling of the orbitals, 3 runs (16 atoms, 16 k-points, spin-polarised, light settings): 3 s to 2.6 min each on 4 vCPUs, summing to 2.7 min.", "PBEsol+U single point with band energies, 6 runs (16 atoms, 256 k-points, spin-polarised): from 9 s (bands at 36 k-points) to 13 s (bands at 78 k-points) on 16 vCPUs, summing to 67 s.", "PBEsol+U DFPT permittivity and Born charges with their ground state (16 atoms, 98 k-points, further k-points of its own for the field's response, spin-polarised): 40 s on 16 vCPUs (Intel Xeon).", "PBEsol+U relaxation (16 atoms, 50 k-points, spin-polarised, 6 steps): 12 s on 4 vCPUs (AMD EPYC).", "PBEsol+U DFPT Γ-point phonons, permittivity and Born charges with their ground state (16 atoms, 98 k-points, 128-point k-mesh for the field's response in a reduced basis, spin-polarised): 13 min on 16 vCPUs (Intel Xeon).", "Together these used 7.9 vCPU-hours."]}}